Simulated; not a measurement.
{"material": "amorphous Si₅₆H₄₄ at 2.072 g/cm³", "family": "covalent amorphous films", "design": {"base": "Si", "second": "H", "second_percent": 44, "third": null, "third_percent": 0, "fourth": null, "fourth_percent": 0, "packing": 100}, "nominal_atomic_percent": {"H": 44.0, "Si": 56.0}, "method": "One cell of this glass, which learned potentials quenched from the melt and DFT then relaxed. One cell's values scatter about the glass's. Springs hindered gas molecules from forming while it was hot, and where there is Si they also hinder any O from bonding to C or H. The density is an input. So fast a quench leaves far more dangling bonds than a real film has, and the composition may really crystallise or unmix. VASP then calculated the cells in r²SCAN+rVV10 at one k-point, without spin. A cell counts as relaxed if no force is over 0.15 eV/Å. A learned potential proposes how the ions follow a strain or a field, and directions in which it slides are pinned. That can leave one cell's modulus a fifth too high. The moduli are Voigt's averages, an upper bound. Neighbours are counted within 0.4 Å of the sum of their covalent radii but not across four-membered rings, and their means are over the atoms other than hydrogen. The mean bond length averages each kind of bond's median, and leaves out bonds to hydrogen. The formation energy is from the elements' crystals and molecules, whose runs had their own cutoff and k-meshes, with no correction. The electrons' responses are plain r²SCAN's. The spectrum is of independent electrons on a finer mesh, with the empty bands raised by HSE06's shift. The index is at 633 nm, from ε∞ in a finite field, with that spectrum's dispersion. A defect's absorption can pull a cell's index below √ε∞.", "check_against_measurements": {"summary": "Against measurements on deposited films, at their measured densities, this method's mean error, and its root-mean-square error in a change, were: Young's modulus 15% high and 31% (9 cases, and 4 with no value); index 31% high and 76% (10 cases, and 7 with no value); dielectric constant κ 4% low and 23% (13 cases, and 1 with no value). Over amorphous materials of all sorts, they were 1% high and 2% for 50 bond lengths, and 1% high and 13% for 53 coordination numbers. The index did no better than predicting no change. No formation energy or thermal conductivity was compared.", "properties": {"Young's modulus": {"bar": "missed, with an error in a change of 31%, against a bar of 22% and 143% for predicting no change", "least_change_taken_as_resolved": "37%"}, "dielectric constant κ": {"bar": "missed, with an error in a change of 23%, against a bar of 15% and 40% for predicting no change", "least_change_taken_as_resolved": "27%"}, "mean bond length": {"bar": "missed, with an error in a change of 2.7% among films, against a bar of 2% and 22% for predicting no change", "least_change_taken_as_resolved": "4%"}, "mean coordination number": {"bar": "missed, with an error in a change of 13% (15% among films), against a bar of 10% and 69% for predicting no change", "least_change_taken_as_resolved": "17%"}}, "failed": {"refractive index": "an error in a change of 76%, against a bar of 3.5% and 18% for predicting no change"}}, "atoms_in_the_cell": {"H": 64, "Si": 82}, "density_g_per_cm3": 2.072, "youngs_modulus_gpa": 77.653, "mean_coordination": 3.976, "mean_bond_length_angstrom": 2.321, "formation_energy_ev_per_atom": 0.2, "pressure_gpa": 5.198, "static_dielectric_constant": 11.669, "refractive_index": 3.303, "bulk_modulus_gpa": 59.206, "shear_modulus_gpa": 30.3, "electronic_dielectric_constant": 9.355, "hse06_gap_between_levels_at_gamma_ev": 1.078, "failures": [], "structure_from_the_learned_potential": {"cubic_cell_side_angstrom": 12.38, "positions_angstrom": {"H": [[3.866, 4.688, 9.926], [9.861, 6.385, 4.982], [10.855, 9.52, 3.39], [6.265, 7.429, 11.86], [10.606, 3.548, 3.474], [5.193, 8.56, 6.829], [1.601, 10.874, 4.937], [0.318, 1.233, 5.491], [3.194, 4.323, 12.213], [6.914, 8.794, 1.238], [4.119, 2.894, 5.058], [4.73, 9.038, 4.241], [10.421, 0.242, 8.705], [9.722, 5.083, 11.985], [4.32, 11.707, 9.576], [9.149, 4.325, 1.843], [10.61, 3.81, 5.678], [0.952, 3.087, 7.674], [0.472, 4.06, 3.198], [4.96, 4.957, 4.849], [9.473, 1.938, 4.712], [9.444, 10.943, 3.506], [8.944, 6.984, 10.797], [4.702, 6.639, 8.572], [0.447, 11.97, 3.631], [8.435, 5.174, 3.581], [1.792, 3.313, 1.495], [9.214, 9.229, 6.63], [2.853, 7.9, 5.766], [0.385, 7.228, 0.24], [11.332, 4.954, 1.614], [0.21, 11.737, 7.694], [11.64, 1.766, 3.621], [7.216, 5.694, 11.817], [12.138, 5.127, 12.304], [10.75, 7.985, 6.227], [6.824, 9.419, 3.029], [12.352, 9.158, 4.757], [3.88, 6.258, 11.797], [1.852, 8.919, 3.562], [3.976, 10.916, 1.68], [1.399, 1.214, 2.467], [10.948, 10.553, 8.011], [8.788, 11.218, 7.755], [6.742, 4.408, 2.68], [1.5, 4.776, 9.909], [8.434, 8.409, 4.371], [2.554, 8.141, 11.913], [6.905, 6.083, 7.348], [2.78, 5.319, 8.167], [1.958, 5.511, 1.084], [0.904, 3.481, 11.235], [0.107, 4.206, 5.907], [8.396, 7.321, 2.082], [5.373, 11.281, 7.533], [10.929, 12.256, 2.178], [4.547, 3.759, 1.977], [2.657, 3.799, 6.596], [1.323, 11.362, 2.125], [3.536, 2.175, 2.854], [4.217, 10.404, 5.653], [10.782, 12.201, 4.64], [3.351, 11.011, 3.956], [2.18, 0.508, 4.14]], "Si": [[9.775, 5.66, 8.142], [1.199, 8.409, 2.317], [12.168, 2.586, 8.45], [1.779, 10.237, 9.827], [5.533, 3.788, 7.632], [6.674, 0.902, 6.279], [10.49, 9.457, 8.96], [8.781, 2.713, 9.403], [5.62, 1.274, 0.649], [3.217, 7.253, 10.912], [11.496, 4.639, 3.04], [1.785, 1.306, 5.306], [8.009, 5.379, 4.991], [8.508, 9.775, 10.189], [9.34, 9.751, 0.076], [5.709, 8.23, 0.605], [0.487, 5.634, 5.735], [3.888, 6.512, 5.51], [10.731, 4.05, 9.514], [12.149, 9.361, 10.498], [8.386, 11.695, 0.714], [2.194, 0.962, 11.748], [6.402, 2.089, 4.299], [6.497, 10.766, 3.537], [6.282, 11.581, 12.302], [8.558, 1.732, 3.558], [3.345, 9.368, 8.425], [7.289, 11.837, 10.21], [11.305, 8.206, 2.854], [7.584, 6.124, 8.686], [11.213, 6.482, 4.376], [4.371, 11.471, 2.998], [4.842, 8.644, 9.978], [11.474, 10.675, 12.254], [0.617, 10.078, 5.709], [6.644, 8.919, 6.922], [4.763, 1.346, 2.797], [1.915, 8.512, 6.905], [11.189, 11.534, 6.19], [12.128, 7.179, 11.272], [1.35, 6.246, 9.855], [10.708, 1.029, 7.47], [6.916, 4.075, 9.492], [8.425, 11.885, 2.969], [5.285, 0.472, 9.553], [2.604, 10.998, 11.839], [9.069, 10.683, 6.387], [8.626, 2.04, 7.17], [4.698, 9.99, 11.886], [6.135, 4.129, 5.366], [9.939, 6.542, 11.808], [9.583, 7.796, 1.32], [1.1, 10.36, 1.06], [10.899, 7.601, 7.657], [9.361, 4.15, 6.399], [4.132, 5.621, 7.651], [2.416, 6.436, 2.145], [11.885, 3.882, 11.55], [5.646, 4.718, 1.736], [4.247, 4.051, 11.202], [5.322, 7.674, 4.157], [11.033, 0.482, 11.497], [9.23, 2.854, 1.668], [7.58, 2.393, 0.124], [8.778, 1.002, 11.019], [6.468, 4.404, 11.905], [0.669, 6.807, 7.717], [4.881, 1.592, 7.601], [2.28, 5.451, 4.274], [4.026, 10.984, 6.995], [0.459, 1.189, 10.178], [6.912, 10.981, 5.778], [7.01, 8.323, 9.176], [2.856, 0.561, 7.191], [1.183, 1.99, 1.228], [4.292, 1.777, 11.222], [11.273, 2.209, 0.65], [4.724, 6.805, 2.096], [11.59, 0.317, 3.419], [2.715, 3.373, 5.17], [1.268, 12.118, 8.674], [7.43, 7.624, 5.138]]}}, "structure_relaxed_by_dft": {"cubic_cell_side_angstrom": 12.38, "positions_angstrom": {"H": [[4.023, 4.786, 9.964], [9.938, 6.359, 4.988], [10.832, 9.471, 3.4], [6.274, 7.475, 11.932], [10.686, 3.484, 3.517], [5.21, 8.553, 6.888], [1.592, 10.873, 4.873], [0.277, 1.378, 5.432], [3.149, 4.317, 12.152], [6.917, 8.874, 1.31], [4.157, 2.932, 4.961], [4.619, 9.029, 4.487], [10.467, 0.283, 8.628], [9.698, 5.028, 11.907], [4.285, 11.653, 9.516], [9.191, 4.277, 1.886], [10.634, 3.904, 5.625], [1.03, 3.083, 7.67], [0.574, 4.013, 3.258], [4.981, 4.991, 4.78], [9.422, 1.921, 4.738], [9.295, 10.853, 3.7], [8.987, 7.004, 10.761], [4.663, 6.635, 8.552], [0.344, 11.868, 3.563], [8.465, 5.249, 3.56], [1.763, 3.315, 1.452], [9.169, 9.278, 6.776], [2.743, 7.968, 5.686], [0.391, 7.163, 0.276], [11.459, 4.868, 1.624], [0.276, 11.679, 7.653], [11.511, 1.651, 3.618], [7.226, 5.705, 11.805], [12.147, 5.078, 12.297], [10.692, 8.049, 6.222], [6.677, 9.413, 3.195], [12.339, 9.103, 4.784], [3.824, 6.329, 11.876], [1.834, 8.91, 3.551], [4.016, 10.879, 1.692], [1.365, 1.171, 2.412], [10.962, 10.574, 8.12], [8.832, 11.361, 7.836], [6.658, 4.499, 2.96], [1.573, 4.762, 9.886], [8.465, 8.478, 4.394], [2.493, 8.234, 11.851], [6.896, 6.119, 7.338], [2.744, 5.253, 8.073], [2.035, 5.512, 1.073], [0.916, 3.437, 11.198], [0.143, 4.234, 5.93], [8.374, 7.279, 2.076], [5.343, 11.303, 7.32], [10.733, 12.136, 2.198], [4.533, 3.909, 2.106], [2.677, 3.773, 6.538], [1.336, 11.355, 2.131], [3.548, 2.205, 2.763], [4.028, 10.353, 5.57], [10.671, 12.049, 4.651], [3.234, 11.072, 3.911], [2.084, 0.498, 4.055]], "Si": [[9.745, 5.677, 8.134], [1.184, 8.416, 2.292], [12.206, 2.61, 8.407], [1.814, 10.219, 9.811], [5.576, 3.754, 7.633], [6.679, 0.944, 6.291], [10.486, 9.446, 9.004], [8.811, 2.728, 9.308], [5.669, 1.267, 0.585], [3.201, 7.289, 10.927], [11.586, 4.56, 3.058], [1.74, 1.333, 5.215], [8.013, 5.429, 4.966], [8.49, 9.78, 10.234], [9.339, 9.737, 0.128], [5.713, 8.308, 0.66], [0.546, 5.66, 5.764], [4.09, 6.265, 5.47], [10.755, 4.065, 9.459], [12.194, 9.324, 10.501], [8.495, 11.737, 0.782], [2.2, 0.983, 11.698], [6.404, 2.081, 4.267], [6.394, 10.783, 3.689], [6.394, 11.58, 12.31], [8.563, 1.67, 3.543], [3.398, 9.387, 8.403], [7.311, 11.863, 10.192], [11.296, 8.17, 2.827], [7.538, 6.031, 8.701], [11.275, 6.448, 4.356], [4.319, 11.506, 3.006], [4.854, 8.647, 9.985], [11.475, 10.656, 12.227], [0.645, 10.06, 5.674], [6.674, 8.901, 7.006], [4.776, 1.371, 2.723], [1.961, 8.507, 6.883], [11.233, 11.537, 6.172], [12.15, 7.138, 11.298], [1.366, 6.229, 9.859], [10.74, 1.081, 7.386], [6.877, 3.975, 9.528], [8.335, 11.778, 3.036], [5.254, 0.418, 9.544], [2.619, 11.021, 11.827], [9.085, 10.737, 6.496], [8.656, 2.097, 7.096], [4.742, 10.045, 11.871], [6.181, 4.119, 5.387], [9.949, 6.492, 11.775], [9.564, 7.737, 1.298], [1.1, 10.375, 1.04], [10.87, 7.62, 7.638], [9.38, 4.201, 6.353], [4.14, 5.552, 7.682], [2.443, 6.467, 2.135], [11.894, 3.853, 11.501], [5.695, 4.816, 1.88], [4.318, 4.085, 11.239], [5.332, 7.748, 4.237], [10.98, 0.445, 11.439], [9.235, 2.805, 1.651], [7.607, 2.434, 0.073], [8.782, 1.087, 10.918], [6.456, 4.456, 12.07], [0.656, 6.854, 7.736], [4.853, 1.584, 7.606], [2.308, 5.47, 4.259], [3.951, 10.987, 6.899], [0.431, 1.162, 10.138], [6.917, 11.009, 5.916], [7.028, 8.241, 9.254], [2.819, 0.586, 7.109], [1.158, 1.983, 1.188], [4.309, 1.797, 11.179], [11.245, 2.175, 0.585], [4.737, 6.903, 2.175], [11.463, 0.201, 3.41], [2.741, 3.372, 5.1], [1.3, 12.104, 8.653], [7.47, 7.678, 5.169]]}}, "run_times": ["melt and quenches on learned NEPs in LAMMPS, and an anneal on PET-MAD-S 1.6, 6 runs (145 to 146 atoms): 4,647 to 8,149 s each on 4 vCPUs (AMD EPYC, Intel Xeon).", "r²SCAN+rVV10 relaxation in VASP, 6 runs (145 to 146 atoms): 324 to 763 s each on 16 vCPUs (AMD EPYC).", "r²SCAN response to a field in VASP, 4 runs (145 to 146 atoms): 741 to 1,362 s each on 16 vCPUs (AMD EPYC, Intel Xeon).", "r²SCAN+rVV10 force constants in VASP, 4 runs (145 to 146 atoms): 307 to 557 s each on 16 vCPUs (AMD EPYC, Intel Xeon).", "r²SCAN+rVV10 elastic constants in VASP, 6 runs (145 to 146 atoms): 432 to 845 s each on 16 vCPUs (AMD EPYC, Intel Xeon).", "HSE06 levels in VASP, 4 runs (145 to 146 atoms): 42 to 91 s each on 16 vCPUs (AMD EPYC, Intel Xeon).", "r²SCAN optical spectrum in VASP, 4 runs (145 to 146 atoms): 216 to 290 s each on 16 vCPUs (AMD EPYC, Intel Xeon)."]}